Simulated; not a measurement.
{"formula": "IrSe2Br12", "space_group": "C2/m", "property": "relaxed structure and formation energy", "method": {"name": "r²SCAN+rVV10", "program": "Our DFT code, and our DFT code for spin–orbit coupling, in r²SCAN's locally collinear form", "known_error": "On crystals of molecules or chains in our tests, it missed measured formation enthalpies by 0.07 eV per atom and volumes by 3% on average. Its competing phases and elements may have used any of our builds. Put on one zero, their energies agreed within 0.13 meV per atom in nine of ten, but about one magnetic run in fifty ended in another state."}, "notes": ["The values with spin–orbit coupling rest on a further run, with no atom moved and the spins started along c. All the others leave it out. In our tests on six compounds, our DFT code and VASP differed by 0.01 eV per atom on average in the coupling's effect on the formation energy.", "The hull is built from a list of measured and predicted phases of these elements, in the same method. Most of those were relaxed by a learned potential and then loosely by DFT, which in a few left the potential's cell as it was.", "In our tests the cohesive energies of 22 transition metals missed by 0.4 eV per atom on average, and a compound carries its elements' errors in proportion.", "The cohesive energy is relative to free atoms, and not to free molecules.", "A label such as Br1 counts that element's sites, in the structure's order.", "The formation energy is relative to fcc Ir, trigonal Se and solid Br₂.", "Our list of phases has no other structure of this formula, so none was compared.", "Its two gaps alone don't show whether spin–orbit coupling has inverted the bands.", "Without a U, the gap in r²SCAN+rVV10 of a compound with moments on an open d shell can be several times too narrow.", "The magnetic orders were compared without spin–orbit coupling, which is strong on Ir, and can change which is lowest.", "r²SCAN+rVV10 can choose the wrong magnetic order, or give one to a crystal that really has none."], "caution": "Some of these results are doubtful; see the notes after them.", "values": {"formation_energy_eV_per_atom": -0.194, "energy_above_hull_meV_per_atom": 12, "cohesive_energy_eV_per_atom": 2.25, "band_gap_eV": 0.08, "gap_is_direct": false, "least_direct_gap_eV": 0.1, "density_g_per_cm3": 4.79, "volume_Å3_per_atom": 30.23, "magnetic_order": "ferromagnetic", "kind_of_order_is_decided_in_this_method": false, "net_moment_μB_per_formula_unit": 1.0, "formation_energy_with_spin_orbit_eV_per_atom": -0.206, "band_gap_with_spin_orbit_eV": 0.3, "dimensions_of_bonding": 0, "is_polar": false, "nearest_neighbours_Å": {"Se–Br": 2.36, "Ir–Br": 2.46}, "neighbours": {"Ir": "6 Br (4 at 2.46 and 2 at 2.49 Å) [IrBr₆ octahedron]", "Se": "4 Br (2 at 2.36, 1 at 2.39 and 1 at 2.89 Å) [SeBr₃ trigonal pyramid]", "Br1": "1 Ir at 2.49 Å and 1 Se at 2.89 Å (Ir–Br–Se 84°)", "Br2": "1 Se at 2.39 Å", "Br3": "1 Ir at 2.46 Å", "Br4": "1 Se at 2.36 Å"}, "lowest_mixture_of_other_formulas": [{"formula": "SeBr4", "space_group": "C2/c", "share_of_atoms": 0.667, "formation_energy_eV_per_atom": -0.154, "structure_is_by_analogy": true}, {"formula": "IrBr3", "space_group": "C2/m", "share_of_atoms": 0.267, "formation_energy_eV_per_atom": -0.386, "structure_is_from": "the Materials Project"}, {"formula": "Br2", "share_of_atoms": 0.067}], "energy_above_that_mixture_meV_per_atom": 12}, "structure": {"cell": {"a": 14.001, "b": 11.053, "c": 6.411, "beta": 113.9}, "sites": [["Ir", "2a", 0, 0, 0], ["Se", "4i", 0.2816, 0, 0.2743], ["Br", "4i", 0.1246, 0, 0.8116], ["Br", "4i", 0.3584, 0, 0.6825], ["Br", "8j", 0.1064, 0.1573, 0.2639], ["Br", "8j", 0.1252, 0.3366, 0.7917]], "relaxed_in": "r²SCAN+rVV10", "before_relaxation": {"source": "a guess, made by putting other elements into another crystal's structure, and relaxing or resizing it with learned potentials", "space_group": "C2/m", "cell": {"a": 14.231, "b": 11.423, "c": 6.606, "beta": 111.86}, "sites": [["Ir", "2a", 0, 0, 0], ["Se", "4i", 0.2751, 0, 0.2468], ["Br", "4i", 0.1202, 0, 0.8092], ["Br", "4i", 0.3527, 0, 0.6354], ["Br", "8j", 0.1059, 0.1504, 0.2478], ["Br", "8j", 0.1329, 0.3427, 0.8265]]}}, "notes_on_the_results": {"notes": ["DFT reaches this structure both by itself and after a learned potential has taken the relaxation's first steps. No distortion of lower symmetry was looked for, except any that an order of spins or orbitals brings, so the crystal may be unstable against one.", "Through its 6 Br, Ir shares corners with 2 Se. Through its 4 Br, Se shares a corner with 1 Ir.", "The strongest bonds, judged by their lengths, form separate IrBr₆ and SeBr₃ groups, and the shortest contact between those is Se–Br at 2.89 Å.", "The magnetic order is undecided, since the lowest states are too close to rank with confidence.", "The band gap is indirect, from a point near k = (0.5, 0.43, −0.15) to a point near k = (0.35, 0, −0.03). At their nearest, the two edges' k-points lie 0.27 Å⁻¹ apart. Both edges of the gap belong to the minority spin. The least direct gap within one spin lies at Γ. Here k is in the reciprocal axes of the conventional cell.", "Spin–orbit coupling takes its largest spin moment from 0.51 to 0.04 μB.", "The two runs' gaps are 0.30 eV with the coupling and 0.09 eV without it. The gap with the coupling is given as it stands, so its difference from the ground state's own gap includes the change of PAW data. The spins' common axis was held where it started, and another may be lower in energy.", "With spin–orbit coupling, Ir's spin density can point many ways within each atom, and r²SCAN has no unique form for that. The run with it takes the locally collinear form, which follows the spin's direction at each point. The gap and Ir's spin can depend strongly on that choice, and on the code. The projected form, which is our DFT code's default and takes only the spin along one axis, tends to give narrower gaps, and the multicollinear form wider ones. None is known to be the most accurate. We haven't tested this form's energies or densities of states against another code."]}, "run_times": {"relaxation_and_ground_state": ["The learned potential PET-MAD, first guess at the structure, which DFT may not use (15 atoms): 12 s on 4 vCPUs (AMD EPYC).", "Our DFT code, r²SCAN+rVV10 single point, 14 runs: from 8 s (15 atoms, 75 k-points, light settings) to 65 s (30 atoms, 48 k-points, spin-polarised, light settings) on 16 vCPUs (Intel Xeon), summing to 6.1 min.", "Our DFT code, r²SCAN+rVV10 relaxation, 5 runs (spin-polarised): from 48 s (15 atoms, 32 k-points, 7 steps) to 2.0 min (30 atoms, 128 k-points, 2 steps) on 16 vCPUs (Intel Xeon), summing to 6.8 min.", "Our DFT code, r²SCAN+rVV10 single point with band energies, 3 runs (15 atoms, 256 k-points, spin-polarised): from 33 s (bands at 47 k-points) to 86 s (bands at 173 k-points) on 16 vCPUs, summing to 3.3 min.", "Our DFT code, r²SCAN+rVV10 single point with band energies (15 atoms, 75 k-points, bands at 16 k-points, spin-polarised): 53 s on 16 vCPUs (Intel Xeon).", "Our DFT code, r²SCAN+rVV10+SOC single point with band energies (15 atoms, 75 k-points, bands at 16 k-points, with a search for the band edges over many further k-points): 1.8 min on 16 vCPUs (Intel Xeon).", "Together these used 5.0 vCPU-hours."]}}